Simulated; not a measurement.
{"formula": "PtAg3", "space_group": "R-3m", "property": "electric field gradients and quadrupole couplings", "method": {"name": "r²SCAN", "program": "dft", "known_error": "These runs use's own PAW data, which differ from the ground state's."}, "notes": ["The gradients are for atoms at rest. Vzz is the tensor's principal value of largest size. A site's number counts its element's sites in the structure's order.", "Spin–orbit coupling is left out, which can move the gradients at and beside Pt. In our tests it moved some heavy elements' by next to nothing, and Bi's in Bi₂Se₃ by over half.", "We haven't compared a gradient at Pt with measurement, so the known error doesn't cover it."], "caution": "Some of these results are doubtful; see the notes after them.", "structure": {"cell": {"a": 2.835, "c": 28.488}, "sites": [["Pt", "3a", 0, 0, 0], ["Ag", "3b", 0, 0, 0.5], ["Ag", "6c", 0, 0, 0.2509]], "relaxed_in": "r²SCAN", "starting_structure": "a calculated one from the Alexandria database"}, "values": {"sites": {"Pt": {"Vzz_1e21_V_per_m2": 0.76, "asymmetry": 0.0, "Vzz_axis": "along c"}, "Ag1": {"Vzz_1e21_V_per_m2": -0.38, "asymmetry": 0.0}, "Ag2": {"Vzz_1e21_V_per_m2": -3.19, "asymmetry": 0.0}}}, "ground_state": {"method": "r²SCAN", "program": "dft", "energy_above_hull_meV_per_atom": 6, "magnetic_order": "none"}, "notes_on_the_results": {"notes": ["By Löwdin's projections in the DFT code, Pt's d orbitals hold 9.12 electrons, and dxy + dx²−y² − (dxz + dyz)/2 − dz² is −0.24, with z along the axis of Vzz. These counts move charge from anions to cations, so they compare only between sites with like neighbours, and to about 0.03 electron. A positive imbalance makes Vzz more positive, but uneven p orbitals, which aren't counted, often outweigh it.", "The gradient at Pt is what is left of large parts that cancel.", "At Ag1 and Ag2, a coarser mesh of k-points may change the gradient by up to a quarter, or by 0.04 × 10²¹ V/m² where it is small."]}, "run_times": {"this_property": ["r²SCAN single point with electric field gradients (4 atoms, 16,000 k-points): 2.0 min on 4 vCPUs (Intel Xeon).", "r²SCAN single point with electric field gradients on a coarser k-mesh as a check (4 atoms, 6,912 k-points): 47 s on 4 vCPUs (Intel Xeon).", "r²SCAN single point (4 atoms, 3,456 k-points): 19 s on 4 vCPUs (AMD EPYC).", "Together these used 13 vCPU-minutes."]}}